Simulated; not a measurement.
{"formula": "TiAuGa2", "space_group": "P4/mmm", "property": "surface energy and work function", "of": {"face": "(0 0 1)", "terminations": ["TiAu, with 2 Ga at 1.92 Å beneath it as cut", "2 Ga, with TiAu at 1.92 Å beneath it as cut"]}, "method": {"name": "r²SCAN on a slab", "program": "dft", "known_error": "In our r²SCAN tests, work functions were 0.2 eV too low on average and up to 0.7 (37 faces of 16 crystals), and five elements' mean surface energies within 21% of measurement; compounds' are untested."}, "notes": ["The surface stress is rough: in our test on one face of a metal, it went from 0.8 to 1.9 N/m with the mesh and the thickness.", "The cut breaks 24.2 Au–Ga (2.80 Å) and 24.2 Ti–Ga (2.80 Å) bonds per nm², for the two new faces together.", "The slab's two sides differ, so its energy and stress are their means, and any pair of numbers is in the order of the terminations.", "The slab is bare and stoichiometric. A learned potential (PET-OMat) chose its cut and starting positions, from which r²SCAN relaxed it, with its middle held. A reconstruction may have been missed, and no other thickness was tried.", "The values leave out spin–orbit coupling."], "structure": {"cell": {"a": 4.067, "c": 3.842}, "sites": [["Ti", "1a", 0, 0, 0], ["Au", "1c", 0.5, 0.5, 0], ["Ga", "2e", 0, 0.5, 0.5]], "relaxed_in": "r²SCAN", "starting_structure": "a calculated one from the Open Quantum Materials Database", "slab": {"atoms": 16, "thickness_A": 15.4, "surface_cell": {"a": 4.07, "b": 4.07, "gamma": 90.0}}}, "values": {"mean_surface_energy_J_per_m2": 1.71, "work_function_eV": [4.32, 4.74], "mean_tensile_surface_stress_averaged_over_directions_N_per_m": 2.3, "outer_atoms_move_out_from_slab_middle_A": [{"Ti": -0.1, "Au": -0.02}, {"Ga": 0.05}]}, "ground_state": {"method": "r²SCAN", "program": "dft", "energy_above_hull_meV_per_atom": 0, "magnetic_order": "none"}, "notes_on_the_results": {"notes": ["Another cut of this face gives 1.58 J/m²."]}, "run_times": {"this_property": ["The learned potential PET-OMat, first guess at the structure, which DFT may not use (4 atoms): 13 s on 4 vCPUs (Intel Xeon).", "The learned potential PET-OMat, screening and relaxations of candidate slabs, 3 runs (at most 112 atoms): from 24 s (1 face) to 98 s (13 faces) on 16 vCPUs, summing to 2.5 min.", "r²SCAN relaxation in a fixed cell, 2 runs (cell with vacuum, 5 steps): 46 s (16 atoms, 90 k-points) and 2.9 min (28 atoms, 49 k-points) on 4 vCPUs.", "r²SCAN single point, 4 runs: from 16 s (4 atoms, 3,360 k-points) to 2.4 min (28 atoms, 100 k-points, cell with vacuum) on 4 vCPUs, summing to 5.0 min.", "r²SCAN relaxation in a fixed cell, 2 runs (cell with vacuum): 29 s (16 atoms, 81 k-points, 5 steps) and 51 s (32 atoms, 49 k-points, 6 steps) on 16 vCPUs (Intel Xeon).", "r²SCAN single point, 3 runs: from 17 s (4 atoms, 3,332 k-points) to 74 s (16 atoms, 196 k-points, cell with vacuum) on 4 vCPUs (Intel Xeon), summing to 1.9 min.", "r²SCAN single point (32 atoms, 100 k-points, cell with vacuum): 18 s on 16 vCPUs (AMD EPYC).", "Together these used 1.8 vCPU-hours.", "These runs were for 4 cuts of its faces together."]}}